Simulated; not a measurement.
{"formula": "Na5AgS3", "space_group": "C2/c", "property": "refractive index and optical absorption", "method": {"name": "r²SCAN by independent particles, moved to HSE06's gap, without excitons, local fields, phonons or spin–orbit coupling", "program": "dft", "known_error": "In our tests on 54 crystals with direct gaps over 1.2 eV, it missed the refractive index measured below the gap by 3% on average, while Abbe numbers were about a quarter too high, and absorption near the edge was often only half the measured."}, "notes": ["The onsets share the error of HSE06's gap. In our tests on 80 compounds of Cu or Ag, HSE06 missed the measured gap by 0.35 eV on average, and was usually too narrow.", "The remaining notes are on the crystal's structure and ground state.", "r²SCAN puts Cu's and Ag's filled d levels too high, so such a compound's gap is typically 0.6 to 1.1 eV too narrow, and can close."], "values": {"refractive_index_at_long_wavelengths": 1.99, "electronic_permittivity": 3.95, "refractive_index_at_589_nm": 2.12, "refractive_index_at_589_nm_by_polarisation": {"perpendicular to the bc plane": 2.09, "along b": 2.12, "along c": 2.15}, "birefringence_at_long_wavelengths": 0.033, "birefringence_at_589_nm": 0.069, "abbe_number": null, "onset_of_direct_absorption_at_1_per_μm_eV": 2.6, "onset_above_band_gap_eV": 0.04, "onset_of_direct_absorption_at_10_per_μm_eV": 3.41, "direct_absorption_at_589_nm_per_μm": 0, "efficiency_of_an_ideal_solar_cell_0.5_μm_thick_by_direct_absorption_percent": 10.5}, "structure": {"cell": {"a": 14.337, "b": 6.43, "c": 9.122, "beta": 108.54}, "sites": [["Na", "4e", 0, 0.245, 0.25], ["Na", "8f", 0.1646, 0.2494, 0.585], ["Na", "8f", 0.1639, 0.2515, 0.0792], ["Ag", "4e", 0, 0.7377, 0.25], ["S", "4a", 0, 0, 0], ["S", "8f", 0.1641, 0.4959, 0.8319]], "relaxed_in": "r²SCAN", "starting_structure": "a calculated one from the Alexandria database"}, "ground_state": {"method": "r²SCAN", "program": "dft", "energy_above_hull_meV_per_atom": 36, "magnetic_order": "none"}, "notes_on_the_results": {"notes": ["Every transition is moved up by 0.56 eV, which makes the least direct gap 2.56 eV, as in HSE06. That is also its band gap.", "The transition across r²SCAN's least direct gap, at Γ, is allowed: its Kane energy 2|p|²/m is 1.90 eV, as a mean over polarisations. Another strong transition lies only 0.06 eV higher, and isn't counted.", "The polarisations' onsets lie close together: their spread, from where one reaches 1 per μm to where all do, is 0.07 eV.", "Up to 10 eV, the mean ε₂, smoothed by 0.1 eV, has peaks of 2.8 at 3.9 eV, 4.8 at 6.3 eV and 6.2 at 8.4 eV.", "The mean index rises by 0.1846 from 656 to 486 nm, for an Abbe number of 6.1, which doesn't count, since the crystal absorbs at or near those wavelengths.", "Sunlight (AM1.5G) offers 5.5 mA/cm² above the band gap of 2.56 eV, of which a film 500 nm thick on a mirror, with no reflection at its front, absorbs 5.1. With only the radiative loss of a perfect absorber with that gap, a film's efficiency would be 10.5%."]}, "run_times": {"this_property": ["HSE06 single point with band energies (18 atoms, 30 k-points, bands at 5 k-points): 56 s on 16 vCPUs (Intel Xeon).", "r²SCAN single point with independent-particle optics (18 atoms, 36 k-points, 157 bands, k·p interpolation between the k-points): 2.2 min on 4 vCPUs (Intel Xeon).", "r²SCAN single point with independent-particle optics (18 atoms, 36 k-points, 1 k-point for the optics, 30 empty bands): 32 s on 4 vCPUs (Intel Xeon).", "Together these used 26 vCPU-minutes."]}}